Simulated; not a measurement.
{"formula": "Na2Cu(NO3)4", "space_group": "P2_1/c", "property": "relaxed structure and formation energy", "method": {"name": "r²SCAN+U (U = 3 eV on Cu)", "program": "dft", "known_error": "On oxides, oxysalts and halides of mono- and divalent Cu in our tests, each left out of the fit of its elements' energies, it missed measured formation enthalpies by 0.02 eV per atom on average. Its competing phases and elements may have used any of our builds. Put on one zero, their energies agreed within 0.13 meV per atom in nine of ten, but about one magnetic run in fifty ended in another state."}, "notes": ["A learned potential took the relaxation's first steps, and DFT finished it. No distortion of lower symmetry was looked for, except any that an order of spins or orbitals brings, so the crystal may be unstable against one.", "The hull is built from a list of measured and predicted phases of these elements, in the same method. Most of those were relaxed by a learned potential and then loosely by DFT, which in a few left the potential's cell as it was.", "The energies of the metals with a U, and of O₂, F₂ and Cl₂, each have a shift that is fitted to measured formation enthalpies.", "A label such as N1 counts that element's sites, in the structure's order.", "The formation energy is relative to bcc Na, Cu's fitted energy, N₂ molecules and O₂'s fitted energy.", "Our list of phases has no other structure of this formula, so none was compared.", "In our tests on ten oxides and oxychlorides of divalent Cu, the gap in r²SCAN with a U missed measured ones by 0.4 eV on average, and was from 1.0 too narrow to 0.4 too wide.", "r²SCAN+U can choose the wrong magnetic order, or give one to a crystal that really has none."], "caution": "Some of these results are doubtful; see the notes after them.", "structure": {"cell": {"a": 6.988, "b": 7.692, "c": 8.954, "beta": 91.09}, "sites": [["Na", "4e", 0.2782, 0.0624, 0.3859], ["Cu", "2a", 0, 0, 0], ["N", "4e", 0.1432, 0.1017, 0.728], ["N", "4e", 0.3035, 0.7117, 0.5605], ["O", "4e", 0.0464, 0.5255, 0.1901], ["O", "4e", 0.1509, 0.1459, 0.8675], ["O", "4e", 0.1676, 0.701, 0.462], ["O", "4e", 0.2347, 0.1908, 0.6406], ["O", "4e", 0.3227, 0.5955, 0.6542], ["O", "4e", 0.4088, 0.6594, 0.0547]], "relaxed_in": "r²SCAN+U (U = 3 eV on Cu)", "before_relaxation": {"source": "a calculated one from the Materials Project", "space_group": "P2_1/c", "cell": {"a": 7.04, "b": 7.749, "c": 9.075, "beta": 90.13}, "sites": [["Na", "4e", 0.2762, 0.0558, 0.3853], ["Cu", "2a", 0, 0, 0], ["N", "4e", 0.1483, 0.1034, 0.7283], ["N", "4e", 0.3101, 0.7093, 0.559], ["O", "4e", 0.0501, 0.5236, 0.1905], ["O", "4e", 0.1546, 0.1469, 0.8678], ["O", "4e", 0.1731, 0.702, 0.4618], ["O", "4e", 0.2424, 0.1926, 0.6411], ["O", "4e", 0.3299, 0.589, 0.6486], ["O", "4e", 0.4144, 0.6602, 0.0554]]}}, "values": {"formation_energy_eV_per_atom": -0.806, "energy_above_hull_meV_per_atom": 0, "band_gap_eV": 2.21, "gap_is_direct": false, "least_direct_gap_eV": 2.63, "density_g_per_cm3": 2.47, "volume_Å3_per_atom": 12.66, "magnetic_order": "ferromagnetic", "kind_of_order_is_decided_in_this_method": false, "net_moment_μB_per_formula_unit": 1.0, "dimensions_of_bonding": 3, "is_polar": false, "nearest_neighbours_Å": {"N–O": 1.23, "Cu–O": 1.96, "Na–O": 2.36}, "neighbours": {"Na": "8 O (6 at 2.36 to 2.51 and 2 at 2.91 to 2.97 Å) [1 more O at 3.27 Å]", "Cu": "6 O (2 at 1.96, 2 at 1.97 and 2 at 2.72 Å) [CuO₄ square; 2 more O at 2.81 Å]", "N1 and N2": "3 O at 1.23 to 1.29 Å", "O1": "1 N at 1.23 Å and 1 Na at 2.37 Å", "O2": "1 N at 1.29 Å, 1 Cu at 1.96 Å (N–O–Cu 115°) and 1 Na at 2.42 Å", "O3": "1 N at 1.29 Å, 1 Cu at 1.97 Å (N–O–Cu 111°) and 1 Na at 2.97 Å", "O4": "1 N at 1.23 Å and 2 Na at 2.51 and 2.91 Å", "O5": "1 N at 1.23 Å, 1 Na at 2.43 Å and 1 Cu at 2.72 Å", "O6": "1 N at 1.24 Å and 2 Na at 2.36 and 2.44 Å"}, "shortest_distances_of_other_pairs_Å": {"Cu–N": 2.72, "Na–N": 3.08, "Na–Na": 3.8, "Na–Cu": 3.96}, "lowest_mixture_of_other_formulas": [{"formula": "NaNO3", "space_group": "R-3c", "share_of_atoms": 0.526, "formation_energy_eV_per_atom": -1.09, "structure_is_from": "the Materials Project"}, {"formula": "Cu(NO3)2", "space_group": "Pmn2_1", "share_of_atoms": 0.474, "formation_energy_eV_per_atom": -0.472, "structure_is_from": "the Materials Project"}], "energy_above_that_mixture_meV_per_atom": -9}, "notes_on_the_results": {"notes": ["The lowest orders that were compared lie within 1 meV per magnetic atom of each other, so in this method the crystal would order only below about 10 K, if at all, unless other pairs of spins couple more strongly.", "Through its 8 O, Na shares edges with 1 Na and 2 N, and corners with 2 Na, 3 Cu and 4 N. Through its 6 O, Cu shares edges with 2 N, and corners with 6 Na and 2 N. Through its 3 O, N1 shares an edge with 1 Na, and corners with 2 Na and 1 Cu. Through its 3 O, N2 shares edges with 1 Na and 1 Cu, and corners with 2 Na.", "The relaxed crystal is itself among the listed phases, one from the Materials Project, and the Materials Project or the COD lists a sample in its space group.", "The magnetic order is undecided, since the lowest states are too close to rank with confidence.", "The gap depends on the order: in r²SCAN+U and on the same k-points, another state, with opposed spins and no net moment, has a gap that is 0.07 eV wider.", "Occupations of the d shells' natural orbitals, out of 1 for each spin, with U = 3 eV on Cu: Cu, majority 1.00 × 2, 0.99 × 3 and minority 1.00 × 2, 0.99 × 2, 0.35.", "The electrons with a U may settle in several states, and this is the lowest that a search found in this cell.", "The band gap runs from the top of the valence bands at Γ in the majority spin to the bottom of the conduction bands at the zone-boundary point k = (0.5, 0, 0) in the other. The least direct gap within one spin lies at the zone-boundary point k = (0.5, 0, 0). Here k is in the reciprocal axes of the conventional cell."]}, "run_times": {"relaxation_and_ground_state": ["The learned potential PET-MAD, first guess at the structure, which DFT may not use (38 atoms): 20 s on 4 vCPUs (AMD EPYC).", "r²SCAN+U single point, 12 runs (spin-polarised): from 10 s (38 atoms, 24 k-points, light settings) to 41 s (38 atoms, 90 k-points) on 16 vCPUs (AMD EPYC), summing to 4.2 min.", "r²SCAN+U single point, 3 runs (38 atoms, light settings): from 14 s (24 k-points) to 24 s (12 k-points, spin-polarised) on 4 vCPUs (AMD EPYC), summing to 56 s.", "r²SCAN+U search for the lowest filling of the orbitals, 2 runs (38 atoms, 8 k-points, spin-polarised, light settings): 29 to 30 s each on 4 vCPUs (AMD EPYC).", "r²SCAN+U relaxation (38 atoms, 24 k-points, spin-polarised, 7 steps): 28 s on 16 vCPUs (AMD EPYC).", "r²SCAN+U single point with band energies, 2 runs (38 atoms, 90 k-points, spin-polarised): 51 s (bands at 72 k-points) and 54 s (bands at 39 k-points) on 16 vCPUs (AMD EPYC).", "Together these used 1.9 vCPU-hours."]}}